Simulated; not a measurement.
{"compound": "Ti(C6H7N2)2(NMe2)2", "formula": "C16H26N6Ti", "g_per_mol": 350.3, "ligands_with_charges_guessed_from_their_bond_lengths": {"C6H7N2": "CN=c1cccc[n-]1, bound by 2 N", "NMe2": "C[N-]C, bound by 1 N"}, "crystal": "The start is a measured structure (Marsh, 2004, doi:10.1107/S0108768104003878; COD 2102398). As it's used here, it's in Fdd2 and is made of molecules, with 2 C16H26N6Ti in a primitive cell.", "method": "Plane-wave PAW DFT in VASP 6.6.1, at 520 eV, without spin–orbit coupling. rev-vdW-DF2 relaxed the crystal, with its cell and in its starting symmetry unless a mode at Γ proved clearly unstable, and the free molecule. r²SCAN-D4, r²SCAN+rVV10 and, in all but the dearest crystals, PBE0-D4 are single points on those structures. The compound is taken to stay this crystal and to evaporate whole: melting, other crystal forms, the loss of a ligand and decomposition weren't calculated, so a value doesn't show that it can be sublimed. Each molecule is in a cube that keeps it over 9 Å from its images, with a dipole correction. The crystal's k-mesh is 2×2×1 for its energies, in a primitive cell of 8.0×8.0×16.2 Å. PBE0's exact exchange is cut off at 7 Å in both phases. No larger or smaller molecule was tried in the vapour. Its vibrations weren't calculated, so it has no vapour pressure, and the crystal's stability is untested.", "known_errors": ["In a check against measurements, rev-vdW-DF2 met our marks for enthalpies and temperatures, but missed our mark for changes between like compounds. They're mostly halides, carbonyls, cyclopentadienyls and β-diketonates, with no amide or alkoxide. Some vibrations, single points and gases' shapes were redone after its first scores.", "On 69 measured crystals the enthalpy's mean error was 13% in rev-vdW-DF2, 13% in r²SCAN-D4, 19% in r²SCAN+rVV10 and 11% in PBE0-D4, with biases of +8%, +3%, +17% and +3%. Part of that is the measurements', as two of one compound differ by 13% on average, in the 39 that have several. In rev-vdW-DF2 the change between 92 like pairs was off by 14 kJ/mol (81% of its mean size), with the right sign in 40 of the 53 changes of 10 kJ/mol or more.", "On 29, the kelvins at which a measured pressure is reached were off by 8%, 12%, 8% and 12%, in that order of methods, and the pressures by a mean 1.0, 1.6, 1.0 and 1.7 powers of ten. For the 16 metal-organics, hypothetical packings included, log10 of the calculated pressure over the measured one averaged +1.2, +1.9, +0.1 and +2.4, and 9 M(acac)3's entropies of sublimation were 12 to 20% too high, which r²SCAN+rVV10's high enthalpies offset.", "Hypothetical packings were off by 24% in 25 enthalpies and 15% in 6 temperatures, in rev-vdW-DF2. The worst temperature, ZrBr4's, was off by -44%.", "A second DFT program, our DFT code, repeated 44 early crystals' static energies on the same structures. It differed by a mean 1.5% in r²SCAN+rVV10, but was always lower in rev-vdW-DF2: by 4 to 7% for compounds with carbon, and by up to 18% for halides.", "In small crystals, 680 eV (six tested) or finer grids (five) moved the static energies by 0.6% at most. Another 3 Å on the least vacuum and the mesh's least repeat (eleven) moved them by up to 0.3%, or 2% in SbI3. A larger cell for the vibrations moved six crystals' entropies by up to 1.6%, and their lowest optical modes by up to 7%, but in 39 whose first cell had forces of over 0.04 eV/Å it moved the entropy by up to 6%, and in 17 of those a low mode by 10 to 58%. ", "For a random 30 early molecules of over 35 atoms, a longer search of the gas's shapes, from another seed, gained at most 0.6 kJ/mol (0.3% of the static energy). "], "spin": {"net_unpaired_electrons": "0", "about": "No other spin of the crystal's own molecule was calculated."}, "sublimation": [{"change": "Ti(C6H7N2)2(NMe2)2, crystal → Ti(C6H7N2)2(NMe2)2, gas", "static_energy_kJ_per_mol": {"rev-vdW-DF2": 122.9, "r²SCAN-D4": 115.2, "r²SCAN+rVV10": 131.1, "PBE0-D4": 108.4, "range": "22.7 kJ/mol, 19% of their mean size"}, "enthalpy_at_298_K_kJ_per_mol_guessed_as_2RT_less": {"rev-vdW-DF2": 118.0, "r²SCAN-D4": 110.3, "r²SCAN+rVV10": 126.2, "PBE0-D4": 103.4, "range": "22.8 kJ/mol, 20% of their mean size"}}], "parts_of_the_first_static_energy_kJ_per_mol": {"parting_the_rigid_molecules_in_rev-vdW-DF2": 128.4, "their_relaxing_in_the_gas_in_rev-vdW-DF2": -5.4, "the_D4_term_of_r²SCAN-D4": 80.8, "the_D4_term_of_PBE0-D4": 130.8}, "in_rev-vdW-DF2": {"mean_bonds_Å": {"measured": {"Ti–N": 2.071}, "relaxed_crystal": {"Ti–N": 2.089}, "gas": {"Ti–N": 2.083}}, "crystal": {"density_g_per_cm3": 1.298, "short_contacts_between_molecules_Å": {"C···H": 2.71, "H···H": 2.2, "C···C": 3.58}, "space_group": "Fdd2", "hall_symbol": "F 2 -2d", "cell_Å_and_degrees": [8.51, 31.193, 13.502, 90.0, 90.0, 90.0], "fractional_sites": "Ti 0.2500 0.2500 0.2629; N 0.1027 0.2237 0.1728; N 0.6743 0.2085 0.8887; N 0.4005 0.2002 0.3085; C 0.5852 0.1660 0.0248; C 0.7262 0.1426 0.0221; C 0.5656 0.1990 0.9565; C 0.3406 0.1518 0.4520; C 0.1541 0.2037 0.0812; C 0.4354 0.2180 0.6881; C 0.0499 0.1800 0.7883; C 0.3115 0.1855 0.3837; H 0.4937 0.1590 0.0790; H 0.7466 0.1168 0.0757; H 0.4591 0.2187 0.9552; H 0.9504 0.1337 0.9498; H 0.2809 0.2086 0.0706; H 0.0903 0.2170 0.0162; H 0.1303 0.1688 0.0819; H 0.3989 0.2317 0.7596; H 0.4028 0.1836 0.6873; H 0.3665 0.2336 0.6283; H 0.1050 0.1949 0.7234; H 0.1333 0.1827 0.8514; H 0.5366 0.1453 0.2720"}, "gas": {"Ti(C6H7N2)2(NMe2)2": {"search": "The learned potential OrbMol-v2 relaxed 24 shaken starts, with any groups turned, and no other isomer tried. DFT relaxed the shape that it has in the crystal's start, and the potential's lowest. They ended within 0.3 kJ/mol.", "ligand_atoms_at_bonding_distance": "Ti has 6 N", "dipole_D": 0.61, "structure_Å": "Ti 0.460 0.102 -0.712; N 0.611 -1.117 -2.198; N 1.577 1.601 -1.183; N -0.291 -1.501 0.656; N -0.661 1.290 0.816; N 1.782 -0.702 0.684; N -1.450 0.775 -1.197; C -1.174 -3.152 2.137; C -1.836 2.486 2.515; C 0.078 -3.250 2.764; C -2.937 2.617 1.653; C -1.307 -2.251 1.082; C -0.716 1.804 2.044; C 1.145 -2.466 2.347; C -2.907 2.077 0.375; C 1.891 -1.359 -2.838; C -0.397 -2.066 -2.618; C 1.586 2.128 -2.536; C 2.255 2.477 -0.252; C 3.160 -0.637 1.107; C -2.398 0.806 -2.283; C 0.935 -1.571 1.268; C -1.733 1.394 -0.034; H -2.021 -3.757 2.456; H -1.847 2.902 3.521; H 0.215 -3.947 3.594; H -3.830 3.148 1.992; H -2.258 -2.126 0.554; H 0.172 1.665 2.669; H 2.119 -2.528 2.834; H -3.759 2.165 -0.298; H 2.636 -0.621 -2.506; H 1.808 -1.301 -3.943; H 2.279 -2.370 -2.591; H -1.350 -1.873 -2.105; H -0.092 -3.108 -2.387; H -0.574 -2.015 -3.714; H 1.072 1.441 -3.224; H 2.623 2.280 -2.904; H 1.072 3.111 -2.587; H 2.216 2.064 0.766; H 1.785 3.483 -0.229; H 3.320 2.623 -0.530; H 3.266 -0.297 2.157; H 3.662 -1.622 1.027; H 3.706 0.069 0.467; H -2.663 1.842 -2.570; H -1.960 0.317 -3.164; H -3.343 0.280 -2.038"}}}, "run_times": ["r²SCAN single point on a molecule, to choose its spin, in VASP (49 atoms): 80 s on 16 vCPUs (AMD EPYC).", "rev-vdW-DF2 relaxation of a crystal and its cell in VASP (98 atoms): 1,188 s on 16 vCPUs (AMD EPYC).", "single points on a crystal, up to r²SCAN+rVV10, in VASP (98 atoms): 322 s on 16 vCPUs (AMD EPYC).", "single points on a crystal, up to PBE0, in VASP (98 atoms): 1,341 s on 16 vCPUs (AMD EPYC).", "rev-vdW-DF2 single point on a molecule in its crystal's shape, in VASP (49 atoms): 169 s on 16 vCPUs (AMD EPYC).", "a search of a molecule's shapes, with the learned potential OrbMol-v2 (49 atoms): 201 s on 8 vCPUs (AMD EPYC).", "rev-vdW-DF2 relaxation of a molecule in VASP, 2 runs (49 atoms): 1,101 to 1,927 s each on 16 vCPUs (AMD EPYC).", "single points on a molecule, up to r²SCAN+rVV10, in VASP (49 atoms): 585 s on 16 vCPUs (AMD EPYC).", "single points on a molecule, up to PBE0, in VASP (49 atoms): 332 s on 16 vCPUs (AMD EPYC)."]}